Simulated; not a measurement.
{"material": "amorphous Hf₀.₇Sn₀.₃O₂ on Si", "family": "amorphous insulators on silicon, germanium and other cubic channels", "design": {"channel": "Si", "host": "Hf", "guest": "Sn", "share": 0.3, "nitrogen": 0}, "what": "one cell of amorphous Hf₀.₇Sn₀.₃O₂", "formula": "Hf24Sn10O68", "method": "Quenched from the melt with the learned potential PET-MAD, which also gave the vibrations, and relaxed with its cell in r²SCAN (our DFT code). The gap with vibrations is from one snapshot, so its difference from the gap at rest is noisy. A gap is at Γ. It passes over one filled level for every 20 anions, and up to as many empty ones that are spread over fewer than ten atoms. The optical permittivity is from r²SCAN in VASP.", "check_against_measurements": {"summary": "This method failed its check, against internal photoemission from one group on 12 channels and photoemission from seven groups on silicon. Between channels, a change in the insulator's conduction edge over the channel's valence edge was 0.68 eV off (root mean square), where 0.5 was allowed and predicting no change gives 0.70. A change of insulator was 0.69 eV off for electrons, against 0.64, and 0.87 for holes, against 0.92. Without silica, both were about twice as far off as predicting no change. Against internal photoemission, the conduction edges of insulators other than silica lay 0.5 eV too low on silicon, on average, and 0.5 eV too high on germanium. Barriers for holes were 0.7 eV too high on average, and Al₂O₃'s and HfO₂'s on silicon 0.9 to 2.3 eV too high. Nine of the alloy channels weren't compared, SiGe among them. The channel's gap, which the barrier for electrons subtracts, is unchecked, as are the density, the permittivity and the bonds.", "properties": {}}, "caveats": ["By our own rule, a cell is partly crystallised if its cations' strongest Bragg peak is over half a perfect crystal's. Glassy ones have 0.15 to 0.4 of it, and some lie between.", "The hybrid's gaps of these glasses can miss those of real films by about 2 eV either way. Silica's is 9.9 eV against a measured 8.9 (Afanas'ev and Stesmans, 2000)."], "quench_ps": 13.8, "partly_crystallised": false, "density_g_cm3": 8.349, "optical_permittivity_zz": 4.127, "gap_ev": {"r2scan": 3.242, "hse06": 4.284, "dielectric_dependent_pbe0": 4.961, "dielectric_dependent_pbe0_with_vibrations": 4.792}, "cations": {"Hf": {"anions_around": 6.375, "median_bond_angstrom": 2.116}, "Sn": {"anions_around": 5.6, "median_bond_angstrom": 2.05}}, "largest_force_left_ev_angstrom": 0.019, "structure_from_learned_potential": {"lattice_angstrom": [[10.929, 0.0, 0.0], [0.0, 10.929, 0.0], [0.0, 0.0, 10.929]], "sites_fractional": [["O", 0.6165, 0.8849, 0.2172], ["Hf", 0.4409, 0.276, 0.7403], ["Hf", 0.5577, 0.8819, 0.3984], ["O", 0.0508, 0.6706, 0.3764], ["Hf", 0.727, 0.8778, 0.8321], ["O", 0.8687, 0.1964, 0.8922], ["O", 0.3527, 0.8823, 0.3677], ["Hf", 0.8735, 0.7147, 0.4502], ["O", 0.3729, 0.1193, 0.7982], ["O", 0.2786, 0.1154, 0.2362], ["Hf", 0.4278, 0.9786, 0.6822], ["O", 0.2307, 0.4773, 0.4495], ["O", 0.7202, 0.8304, 0.4742], ["O", 0.7142, 0.5038, 0.2545], ["O", 0.1844, 0.5386, 0.6883], ["Hf", 0.2449, 0.042, 0.9234], ["O", 0.4556, 0.0467, 0.4865], ["O", 0.3097, 0.579, 0.0273], ["Hf", 0.8077, 0.9951, 0.5275], ["O", 0.0193, 0.858, 0.7637], ["O", 0.5704, 0.1366, 0.6674], ["Hf", 0.8728, 0.4339, 0.1658], ["O", 0.9721, 0.0937, 0.5397], ["O", 0.2573, 0.324, 0.7422], ["O", 0.2551, 0.2256, 0.0167], ["O", 0.9456, 0.8707, 0.523], ["O", 0.5593, 0.6922, 0.311], ["O", 0.4445, 0.3117, 0.5557], ["O", 0.3852, 0.6591, 0.807], ["O", 0.8046, 0.373, 0.7178], ["Hf", 0.8013, 0.5514, 0.701], ["Sn", 0.1982, 0.7823, 0.3908], ["Sn", 0.9883, 0.6395, 0.9887], ["O", 0.7131, 0.7353, 0.7156], ["O", 0.0877, 0.087, 0.0422], ["O", 0.9692, 0.4209, 0.3291], ["O", 0.4924, 0.829, 0.5877], ["Sn", 0.532, 0.6795, 0.7], ["O", 0.753, 0.5795, 0.5143], ["Hf", 0.4185, 0.6226, 0.1659], ["O", 0.6909, 0.7985, 0.9987], ["O", 0.6392, 0.3576, 0.4199], ["O", 0.1172, 0.9229, 0.3028], ["O", 0.0024, 0.3417, 0.5655], ["O", 0.0417, 0.5334, 0.1288], ["Sn", 0.284, 0.0575, 0.4107], ["Hf", 0.0753, 0.693, 0.7036], ["O", 0.951, 0.6198, 0.597], ["O", 0.7289, 0.3511, 0.0592], ["Hf", 0.7464, 0.2059, 0.7474], ["Hf", 0.6231, 0.3358, 0.2297], ["O", 0.9765, 0.2874, 0.0877], ["Hf", 0.2544, 0.4904, 0.8562], ["Sn", 0.3068, 0.7619, 0.9405], ["O", 0.7963, 0.2615, 0.2573], ["Hf", 0.5724, 0.9419, 0.0537], ["O", 0.8242, 0.5788, 0.0548], ["O", 0.7115, 0.0295, 0.9542], ["Sn", 0.6027, 0.5429, 0.4201], ["Sn", 0.3549, 0.3545, 0.3852], ["O", 0.1975, 0.8867, 0.0275], ["O", 0.883, 0.0267, 0.1598], ["O", 0.9504, 0.8034, 0.0467], ["O", 0.6055, 0.1348, 0.134], ["Sn", 0.0374, 0.9301, 0.1362], ["Hf", 0.1237, 0.5224, 0.2937], ["O", 0.4662, 0.4753, 0.2988], ["O", 0.667, 0.04, 0.4078], ["Hf", 0.0442, 0.2395, 0.911], ["O", 0.4382, 0.7881, 0.0709], ["Hf", 0.7914, 0.152, 0.0754], ["Hf", 0.9211, 0.2563, 0.4283], ["O", 0.1661, 0.7932, 0.5723], ["Hf", 0.1703, 0.3776, 0.592], ["Hf", 0.0761, 0.9744, 0.6398], ["Hf", 0.5845, 0.191, 0.4862], ["O", 0.0388, 0.1736, 0.3227], ["O", 0.092, 0.4113, 0.8981], ["O", 0.7683, 0.1942, 0.546], ["O", 0.9264, 0.6181, 0.8208], ["Hf", 0.4149, 0.1864, 0.1219], ["O", 0.149, 0.6659, 0.8871], ["O", 0.4971, 0.5656, 0.5651], ["Sn", 0.5909, 0.4368, 0.9482], ["O", 0.8344, 0.7192, 0.2748], ["O", 0.1103, 0.1034, 0.7982], ["O", 0.2314, 0.3689, 0.2345], ["O", 0.4123, 0.0335, 0.0227], ["Hf", 0.7054, 0.694, 0.156], ["O", 0.6068, 0.2791, 0.8435], ["O", 0.5724, 0.5752, 0.0727], ["O", 0.492, 0.3473, 0.0885], ["O", 0.2392, 0.2332, 0.4659], ["O", 0.7845, 0.0086, 0.7083], ["O", 0.4251, 0.4177, 0.862], ["O", 0.6371, 0.5428, 0.8031], ["Sn", 0.1318, 0.2204, 0.1779], ["O", 0.4749, 0.2285, 0.3091], ["O", 0.3006, 0.8995, 0.8088], ["O", 0.5502, 0.903, 0.8164], ["O", 0.2495, 0.0113, 0.5865], ["O", 0.2649, 0.6545, 0.2726]]}, "structure_after_r2scan": {"lattice_angstrom": [[11.015, 0.124, -0.037], [0.124, 11.073, -0.019], [-0.037, -0.019, 10.698]], "sites_fractional": [["O", 0.6141, 0.8817, 0.2148], ["Hf", 0.4401, 0.2741, 0.7406], ["Hf", 0.5548, 0.8812, 0.3986], ["O", 0.0508, 0.6767, 0.3756], ["Hf", 0.7329, 0.8765, 0.8291], ["O", 0.8666, 0.1925, 0.8916], ["O", 0.3522, 0.8797, 0.3696], ["Hf", 0.8705, 0.7144, 0.4513], ["O", 0.3731, 0.1191, 0.7972], ["O", 0.2829, 0.1185, 0.2352], ["Hf", 0.4294, 0.9787, 0.683], ["O", 0.2285, 0.4768, 0.4526], ["O", 0.719, 0.8313, 0.474], ["O", 0.7128, 0.5022, 0.2555], ["O", 0.1805, 0.5364, 0.6907], ["Hf", 0.2477, 0.0448, 0.9233], ["O", 0.4511, 0.0479, 0.4859], ["O", 0.3098, 0.5777, 0.0285], ["Hf", 0.8067, 0.994, 0.5216], ["O", 0.0155, 0.8566, 0.766], ["O", 0.5713, 0.137, 0.6668], ["Hf", 0.8732, 0.4344, 0.1661], ["O", 0.9704, 0.088, 0.5322], ["O", 0.2589, 0.3222, 0.7437], ["O", 0.2589, 0.2261, 0.0135], ["O", 0.9426, 0.8679, 0.5227], ["O", 0.5577, 0.6911, 0.3109], ["O", 0.4462, 0.3141, 0.5558], ["O", 0.3841, 0.6613, 0.8051], ["O", 0.8042, 0.3721, 0.7199], ["Hf", 0.8022, 0.5491, 0.7026], ["Sn", 0.1993, 0.7833, 0.3922], ["Sn", 0.9857, 0.6446, 0.9939], ["O", 0.711, 0.7331, 0.7163], ["O", 0.0921, 0.092, 0.0425], ["O", 0.97, 0.4223, 0.3326], ["O", 0.4939, 0.8283, 0.5896], ["Sn", 0.532, 0.6786, 0.7017], ["O", 0.7513, 0.5795, 0.5155], ["Hf", 0.4172, 0.625, 0.1681], ["O", 0.6923, 0.7952, 0.9956], ["O", 0.6393, 0.3567, 0.4226], ["O", 0.1213, 0.9281, 0.3069], ["O", 0.0028, 0.3326, 0.5722], ["O", 0.0407, 0.532, 0.1288], ["Sn", 0.2784, 0.0565, 0.4099], ["Hf", 0.0724, 0.6914, 0.7045], ["O", 0.9504, 0.6163, 0.5961], ["O", 0.73, 0.352, 0.0576], ["Hf", 0.746, 0.2064, 0.7441], ["Hf", 0.6243, 0.3386, 0.2285], ["O", 0.9784, 0.2907, 0.0865], ["Hf", 0.2513, 0.488, 0.8607], ["Sn", 0.3044, 0.7621, 0.9393], ["O", 0.7985, 0.2618, 0.2587], ["Hf", 0.5737, 0.9411, 0.0477], ["O", 0.8242, 0.5791, 0.0543], ["O", 0.7187, 0.0228, 0.9576], ["Sn", 0.6023, 0.5406, 0.421], ["Sn", 0.3552, 0.3568, 0.3866], ["O", 0.1978, 0.8908, 0.0268], ["O", 0.8891, 0.0316, 0.1624], ["O", 0.9545, 0.8071, 0.054], ["O", 0.608, 0.1366, 0.131], ["Sn", 0.0426, 0.9366, 0.1353], ["Hf", 0.1207, 0.5249, 0.2977], ["O", 0.4647, 0.4756, 0.2994], ["O", 0.6608, 0.0377, 0.405], ["Hf", 0.0399, 0.2394, 0.9072], ["O", 0.4374, 0.7864, 0.0695], ["Hf", 0.791, 0.151, 0.075], ["Hf", 0.9231, 0.2528, 0.4286], ["O", 0.1647, 0.793, 0.5765], ["Hf", 0.1681, 0.3746, 0.5943], ["Hf", 0.0737, 0.9708, 0.6407], ["Hf", 0.583, 0.1895, 0.4833], ["O", 0.0469, 0.1779, 0.3227], ["O", 0.0919, 0.4064, 0.8955], ["O", 0.7674, 0.1914, 0.5425], ["O", 0.926, 0.6203, 0.8225], ["Hf", 0.4194, 0.1877, 0.1212], ["O", 0.1471, 0.6661, 0.8909], ["O", 0.494, 0.5689, 0.5635], ["Sn", 0.5891, 0.4367, 0.946], ["O", 0.8311, 0.7125, 0.2735], ["O", 0.1094, 0.1015, 0.7955], ["O", 0.2321, 0.3725, 0.2336], ["O", 0.4142, 0.0333, 0.0246], ["Hf", 0.7001, 0.6921, 0.1547], ["O", 0.6071, 0.2797, 0.8422], ["O", 0.5701, 0.5731, 0.0718], ["O", 0.4924, 0.3464, 0.0851], ["O", 0.243, 0.2355, 0.4675], ["O", 0.7851, 0.0083, 0.7059], ["O", 0.4255, 0.4212, 0.856], ["O", 0.638, 0.5426, 0.802], ["Sn", 0.1375, 0.2267, 0.1762], ["O", 0.4774, 0.2322, 0.3079], ["O", 0.3045, 0.9016, 0.8095], ["O", 0.5556, 0.9098, 0.8198], ["O", 0.2449, 0.0095, 0.5863], ["O", 0.2622, 0.6535, 0.2737]]}, "run_times": ["r²SCAN and HSE06 on the channel's crystal in our DFT code (8 atoms): 26 s on 16 vCPUs (Intel Xeon).", "melt, quench and vibrations of the glass with PET-MAD, 6 runs (102 atoms): 1,607 to 2,035 s each on 4 vCPUs (AMD EPYC).", "r²SCAN relaxation of the glass in our DFT code, 6 runs (102 atoms): 215 to 489 s each on 16 vCPUs (AMD EPYC, Intel Xeon).", "levels of the glass in our DFT code, once with HSE06 and twice with dielectric-dependent PBE0, 6 runs (102 atoms): 404 to 1,233 s each on 16 vCPUs (AMD EPYC, Intel Xeon).", "melt and quench of the insulator on the channel with PET-MAD, 10 runs (215 atoms): 944 to 1,228 s each on 16 vCPUs (AMD EPYC).", "r²SCAN relaxation of the stack in our DFT code, 10 runs (215 atoms): 162 to 614 s each on 16 vCPUs (AMD EPYC, Intel Xeon)."]}